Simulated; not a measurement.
{"formula": "RbGdNiO3", "space_group": "Cmcm", "property": "effective masses", "method": {"name": "r²SCAN+U without spin–orbit coupling or phonons, as the bare bands' conductivity masses, averaged over each edge's carriers at 300 K", "program": "The DFT code and BoltzTraP2 26.3.1"}, "notes": ["A carrier's mass is the harmonic mean over directions.", "The distance to the next band is the least at one k-point, among the states within 0.1 eV of the edge.", "The masses are averaged over magnetic domains.", "Spin–orbit coupling on its heavy atoms can change the masses markedly.", "The moments are held in their order, which a real crystal may have lost at 300 K. Another order, even of nearly the same energy, can halve or double a heavy mass.", "Values are capped at 50 mₑ. A heavier mass is only rough, and the interpolation's noise can make it far too light.", "These masses can depend strongly on the U, and with the same U two codes differed by a quarter in one of our tests. Real carriers in such a crystal may hop as small polarons, which are left out.", "The remaining notes are on the crystal's structure and ground state.", "In our tests on oxides, the gap in r²SCAN with a U missed measured ones by 0.5 eV on average, and was about as often too wide as too narrow.", "r²SCAN+U can choose the wrong magnetic order, or give one to a crystal that really has none."], "caution": "Some of these results are doubtful; see the notes after them.", "structure": {"cell": {"a": 3.53, "b": 12.688, "c": 9.312}, "sites": [["Rb", "4c", 0, 0.2807, 0.25], ["Gd", "4a", 0, 0, 0], ["Ni", "4c", 0, 0.5564, 0.25], ["O", "4c", 0, 0.9712, 0.25], ["O", "8f", 0, 0.3907, 0.5575]], "relaxed_in": "r²SCAN+U (U = 2.4 eV on Ni)", "starting_structure": "a calculated one from the Open Quantum Materials Database"}, "values": {"electron_mass_mₑ": 7.0, "electron_masses_by_direction_mₑ": {"along a": 3.0, "along c": 20, "along b": 23}, "electron_density_of_states_mass_mₑ": 8.8, "effective_density_of_conduction_states_at_300_K_per_cm3": 6.5e+20, "distance_to_the_next_conduction_band_of_its_spin_eV": 0.0, "hole_mass_mₑ": 5.0, "hole_masses_by_direction_mₑ": {"along c": 1.8, "along a": 27, "along b": "over 50"}, "hole_density_of_states_mass_mₑ": 9.5, "effective_density_of_valence_states_at_300_K_per_cm3": 7.4e+20, "distance_to_the_next_valence_band_of_its_spin_eV": 0.04}, "ground_state": {"method": "r²SCAN+U", "program": "dft", "energy_above_hull_meV_per_atom": 146, "magnetic_order": "antiferromagnetic"}, "notes_on_the_results": {"notes": ["Holes: 1.83 mₑ along c, 27.4 along a and 77 along b, with a harmonic mean of 5.03. Their density-of-states mass, with all bands and valleys, is 9.52 mₑ. At the edge's own wavevector, the next band of its spin lies 0.17 eV lower. Among the states within 0.1 eV of the edge, that vertical distance falls to about 0.04 eV.", "The magnetic cell is twice as large as the crystal's primitive cell. That folds the bands, so the next band can be the same one, brought from another wavevector.", "The remaining notes are on the crystal's structure and ground state.", "In rougher runs, whose k-points may differ, another magnetic order lies only 1.1 meV per Gd or Ni atom above the one that is given, and has a gap in r²SCAN+U that is about 0.6 eV narrower."], "on_the_method": {"known_error": "We have no test on magnets or on bands as narrow as its electrons' and holes', whose masses depend strongly on the functional and the U, and whose real carriers often hop as small polarons."}}, "run_times": {"this_property": ["r²SCAN+U single point with band energies, 5 runs (24 atoms, 96 k-points, spin-polarised): from 58 s (bands at 44 k-points) to 5.7 min (bands at 320 k-points) on 16 vCPUs, summing to 13 min.", "BoltzTraP2, band interpolation and Boltzmann transport (24 atoms, 20 bands, 543 irreducible k-points): 8 s on 4 vCPUs (AMD EPYC).", "Together these used 3.4 vCPU-hours."]}}